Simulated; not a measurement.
{"formula": "Ba6Pd2N", "space_group": "P2_1/c", "property": "magnetic ground state among collinear orders", "method": {"name": "r²SCAN", "program": "dft", "known_error": "On metals with no moment on V to Ni or in an f shell in our tests, it told rightly whether a magnet has a net moment or is an antiferromagnet in 4 of 7, gave moments to 7 of 18 that have no magnetic order, and made weak magnets' moments several times too large. Its competing phases and elements may have used any of our builds. Put on one zero, their energies agreed within 0.13 meV per atom in nine of ten, but about one magnetic run in fifty ended in another state."}, "caution": "Some of these results are doubtful; see the notes after them.", "values": {"magnetic_order": "ferromagnetic", "kind_of_order_is_decided_in_this_method": false, "net_moment_μB_per_formula_unit": 0.31, "magnetisation_T": 0.011, "spin_polarisation_at_fermi_level_percent": -13, "list_of_orders": [{"order": "parallel spins", "energy_meV_per_magnetic_atom": 0}, {"order": "no moments", "energy_meV_per_magnetic_atom": 9.8}]}, "structure": {"cell": {"a": 7.521, "b": 8.359, "c": 13.187, "beta": 125}, "sites": [["Ba", "4e", 0.1108, 0.0421, 0.2345], ["Ba", "4e", 0.2177, 0.7041, 0.0608], ["Ba", "4e", 0.3641, 0.1574, 0.0655], ["Pd", "4e", 0.2925, 0.1067, 0.7514], ["N", "2a", 0, 0, 0]], "relaxed_in": "r²SCAN", "starting_structure": "a calculated one from the Alexandria database"}, "ground_state": {"method": "r²SCAN", "program": "dft", "energy_above_hull_meV_per_atom": 49}, "notes_on_the_results": {"notes": ["By their coarse meshes of k-points, the list's energies can be several meV off.", "The polarisation is averaged over about 0.1 eV, and is negative since it favours the minority spin.", "The magnetic order is undecided, since no order with opposed spins was tried. The values are for parallel spins. The moment lies between the atoms. DFT often gives a metal weak moments that the real one lacks, so this one's may not be real.", "This is the lowest state found from two collinear starts. The list's distances and energies, per Ba, are from rougher runs with fewer k-points, on the structure relaxed from parallel spins. With the two compared states relaxed and with the full k-points, the best other state lies 7.8 meV per Ba higher. Most of the moment lies outside the spheres of the atoms that count as magnetic, so these energies aren't couplings between those atoms' spins."]}}